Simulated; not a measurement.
{"formula": "VRh3Pt2", "space_group": "Cmmm", "property": "plasma frequency and Fermi velocity", "method": {"name": "r²SCAN", "program": "The DFT code and BoltzTraP2 26.3.1", "known_error": "In our tests on 28 metals, its plasma frequencies missed the measured ones by 13% in the median and were mostly too high, most of all in the magnets Fe and FeSn, at 1.7 and 2.6 times the measured."}, "notes": ["BoltzTraP2 interpolated the bands from 3753 irreducible k-points. The sums over the Fermi surface are at 300 K, without spin–orbit coupling. The plasma frequency is Drude's, unscreened. All electrons are taken to have one mean free path λ, which isn't calculated. Correlations that make electrons heavier are left out."], "values": {"plasma_frequency_eV": 4.98, "rms_fermi_velocity_1e5_m_per_s": 4.18, "resistivity_times_mean_free_path_1e-16_ohm_m2": 9.31, "lowest_plasma_frequency_eV": 3.81, "highest_plasma_frequency_eV": 5.51, "resistivity_times_mean_free_path_along_best_axis_1e-16_ohm_m2": 8.09, "resistivity_times_mean_free_path_along_worst_axis_1e-16_ohm_m2": 13.2}, "structure": {"cell": {"a": 3.865, "b": 11.582, "c": 7.568}, "sites": [["V", "4i", 0, 0.1582, 0], ["Rh", "4k", 0, 0, 0.2424], ["Rh", "8n", 0, 0.3283, 0.2287], ["Pt", "2b", 0.5, 0, 0], ["Pt", "2c", 0.5, 0, 0.5], ["Pt", "4j", 0, 0.1692, 0.5]], "relaxed_in": "r²SCAN", "starting_structure": "a calculated one from the Alexandria database"}, "ground_state": {"method": "r²SCAN", "program": "dft", "energy_above_hull_meV_per_atom": 61, "magnetic_order": "none"}, "notes_on_the_results": {"notes": ["The plasma frequency is 5.51 eV along b, 5.44 along a and 3.81 along c, with a root mean square of 4.98. On their own k-mesh, these sums have 0.77 states per eV and atom at the Fermi level.", "The resistivity times λ is 8.09 × 10⁻¹⁶ Ω m² along a, 8.12 along b and 13.2 along c, with a harmonic mean of 9.31."]}, "run_times": {"this_property": ["r²SCAN single point with band energies, 14 runs (12 atoms, 300 k-points): from 7 s (bands at 88 k-points) to 44 s (bands at 320 k-points) on 16 vCPUs, summing to 6.1 min.", "BoltzTraP2, band interpolation and Boltzmann transport, 4 runs (12 atoms): from 3 s (9 bands, 88 irreducible k-points) to 14 s (11 bands, 1,367 irreducible k-points) on 4 vCPUs (AMD EPYC), summing to 26 s.", "BoltzTraP2, band interpolation and Boltzmann transport (12 atoms, 11 bands, 3,753 irreducible k-points): 56 s on 32 vCPUs (AMD EPYC).", "Together these used 2.1 vCPU-hours."]}}